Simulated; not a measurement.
{"material": "amorphous Ge₁₁Se₈₁S₈", "nominal_atomic_percent": {"Ge": 11.0, "S": 8.0, "Se": 81.0}, "how_its_cells_were_made": "A learned potential (a NEP) cooled 6 melts of about 100 atoms (starting temperature 1200 K) at 0.7 K/ps, under 0.3 GPa, and another, PET-MAD, annealed them. VASP, in r²SCAN+rVV10 without spin, then relaxed each glass's atoms and volume at 0 K. The melts were cooled under a load, which was chosen to bring six trial glasses near their measured densities. So fast a quench leaves more disorder than a real glass has, and the composition may really crystallise or unmix.", "cells": 6, "density": {"method": "The volume that VASP's r²SCAN+rVV10 gave after the learned potential's quench.", "known_error": "It was about 4% under the measured density in 32 chalcogenide glasses and films.", "g_per_cm3": 4.01}, "thermal_conductivity": {"method": "Calculated by the harmonic theory of Allen and Feldman, in r²SCAN+rVV10 without spin, by our plane-wave PAW DFT code. That relaxed each cell's atoms again at its volume, to 0.003 eV/Å, and found its force constants by perturbation theory, at 300 eV and Γ. They were interpolated to 4×4×4 wavevectors, with the long-ranged forces of the Born charges. A mode's diffusivity sums its couplings to the others by the heat flux, and we gave that sum's delta function a Gaussian's standard deviation of 0.36 to 0.38 meV, which is four spacings of the lower half of the modes. The modes have Bose–Einstein statistics, and the structure is frozen at every temperature. Anharmonicity, the long free paths of sound waves, any electrons' heat and a film's interfaces are left out.", "known_error": "It usually reads low, and it failed its check on changes. For about 35 chalcogenide glasses and films at room temperature, it gave a median of about 0.75 of the measured value, and 0.6 to 1.15 for eight in ten. Most bulk selenides read about 0.7, as did Ge₂Sb₂Te₅, the best-measured film, while one laboratory's films and two Te-rich glasses mostly read high. It followed the changes among bulk Ge–Ga–Se glasses, but among like tellurides it did worse than assuming none. Other temperatures are unchecked, and many such glasses soften or crystallise below 600 K.", "numerical_tests": "In tests on about ten chalcogenide cells, another k-point moved the value at 300 K by up to 4%, and the recommended 500 eV by about 1% at most. Leaving out the Born charges' forces lowered it by 2 to 6%. VASP's force constants, with our own sum, gave 7% more in one cell. Twice the atoms moved GeSe₂'s by −1 ± 3%.", "at_300_k_w_per_m_k": 0.125, "its_standard_error_over_the_cells": 0.003, "by_cell_at_300_k_w_per_m_k": {"1": 0.138, "2": 0.121, "3": 0.126, "4": 0.127, "5": 0.124, "6": 0.117}, "thermal_diffusivity_at_300_k_mm2_per_s": 0.0992, "by_temperature_w_per_m_k": {"100 K": 0.116, "150 K": 0.122, "200 K": 0.124, "250 K": 0.125, "300 K": 0.125, "400 K": 0.126, "500 K": 0.126, "600 K": 0.127}}, "minimum_thermal_conductivity": {"method": "Cahill and Pohl's formula, for comparison, with the speeds of sound from Voigt's averages of VASP's r²SCAN+rVV10 elastic constants. For those a learned potential proposed how the ions follow a strain.", "known_error": "It reads high. For about 35 chalcogenides, the value at 300 K was a median 1.3 times the measured one, and 1.1 to 2.1 for eight in ten. Such cells' Young's moduli average about 14% under the measured ones, so the speeds are probably a little low.", "longitudinal_and_transverse_speeds_km_per_s": [1.98, 1.06], "at_300_k_w_per_m_k": 0.23, "at_high_temperature_w_per_m_k": 0.23}, "thermodynamics": {"method": "Our harmonic sums over the same r²SCAN+rVV10 modes of our DFT code, at constant volume.", "known_error": "They weren't checked against measurements. They leave out anharmonicity, expansion, the glass transition and the configurational entropy.", "heat_capacity_j_per_g_k": {"100 K": 0.23, "150 K": 0.273, "200 K": 0.296, "250 K": 0.308, "300 K": 0.316, "400 K": 0.324, "500 K": 0.328, "600 K": 0.33}, "vibrational_entropy_at_300_k_j_per_k_and_mole_of_atoms": 42.4, "zero_point_energy_mev_per_atom": 27.3}, "vibrations": {"method": "Our sums over the same harmonic r²SCAN+rVV10 modes and Allen–Feldman diffusivities of our DFT code, with the cells pooled. A participation ratio is 1 where all atoms share a mode's energy equally.", "known_error": "They weren't checked against measurements. In four cells of various glasses, VASP's wavenumbers agreed within about 5 cm⁻¹ (root mean square). So small a cell describes the lowest band poorly, and overstates a localised mode's participation ratio.", "columns": ["per cent of the modes", "their mean diffusivity in mm²/s", "per cent of the conductivity at 300 K", "their mean participation ratio at Γ", "per cent of the infrared intensity at Γ, by the Born charges of every cell"], "by_wavenumber_per_cm": {"0 to 50": [20.6, 0.253, 55.6, 0.46, 1.2], "50 to 100": [24.0, 0.123, 31.2, 0.41, 5.0], "100 to 150": [16.2, 0.053, 9.0, 0.27, 6.0], "150 to 200": [3.9, 0.004, 0.2, 0.07, 1.8], "200 to 250": [11.8, 0.013, 1.4, 0.1, 18.1], "250 to 300": [17.0, 0.015, 2.4, 0.11, 38.5], "300 to 350": [3.1, 0.007, 0.2, 0.04, 15.2], "350 to 400": [2.9, 0.002, 0.1, 0.02, 12.4], "400 to 450": [0.6, 0.001, 0.0, 0.02, 1.8]}}, "dielectric_response": {"method": "Perturbation theory in r²SCAN+rVV10 by our DFT code, on one shifted k-point, with the ions' part from the harmonic modes at Γ. One soft mode can dominate that part in a cell, so these are medians over every cell.", "known_error": "These weren't checked against measurements, and defect levels in a quenched cell's gap can inflate them. In 99 chalcogenide cells the electronic constant was a median 6% above that of a method in VASP, and the static one 9%.", "electronic_dielectric_constant": 6.48, "static_dielectric_constant": 7.82, "mean_born_charges_e": {"Ge": 2.34, "S": -0.81, "Se": -0.24}}, "run_times": ["r²SCAN+rVV10 relaxation, perturbation theory with a field and Allen–Feldman sums in our DFT code, 6 runs (100 atoms): 976 to 1,202 s each on 16 vCPUs (AMD EPYC)."]}